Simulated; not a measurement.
{"formula": "NaInUCl6", "space_group": "P-31c", "property": "magnetic ordering temperature, exchange couplings and magnons", "method": {"name": "r²SCAN+U (U = 1 eV on uranium) fit to collinear orders' energies, with a classical Monte Carlo", "program": "The DFT code and UppASD 6.0.2", "known_error": "Our tests had too few crystals with such spins to give its error."}, "notes": ["These values belong to the calculated collinear order, which may well not be the real one, and another order would have others.", "The couplings are from the energies of collinear orders, with the relaxed crystal held. 9 runs were made, in cells of up to 36 atoms. The k-meshes have 8 to 32 points.", "The Curie–Weiss temperature is much rougher than an ordering temperature, and can have the wrong sign where couplings compete.", "With the same couplings, quantum spins S would have mean-field and Curie–Weiss temperatures (S + 1)/S times as large as these classical ones.", "With a U the couplings and magnons may still be too strong. Classical spins order too low, which can hide that in the temperature.", "The remaining notes are on the crystal's structure and ground state.", "The ground state's moments on uranium are the spins alone, without the orbital moments that spin–orbit coupling brings. The real moments on uranium, and their order, may be quite different, or they may vanish.", "In our tests on UO₂, CeO₂ and CeF₃, the gap in r²SCAN+U was about 1 to 3 eV too narrow (against the measured gaps in Chen and Kaltsoyannis, J. Phys. Chem. C 126, 11426, 2022; Lukens et al., Chemical Science, 2023; and Itoh et al., Journal of Luminescence, 2009).", "With spin–orbit coupling a gap in r²SCAN+U is usually too narrow, so it needn't be nearer the real one than the gap without.", "r²SCAN+U can choose the wrong magnetic order, or give one to a crystal that really has none."], "caution": "Some of these results are doubtful; see the notes after them.", "structure": {"cell": {"a": 7.091, "c": 13.426}, "sites": [["Na", "2c", "1/3", "2/3", 0.25], ["In", "2b", 0, 0, 0], ["U", "2d", "2/3", "1/3", 0.25], ["Cl", "12i", 0.0178, 0.3756, 0.6362]], "relaxed_in": "r²SCAN+U (U = 1 eV on uranium)", "starting_structure": "a calculated one from the Alexandria database"}, "values": {"curie_temperature_K": null}, "ground_state": {"method": "r²SCAN+U", "program": "dft", "energy_above_hull_meV_per_atom": 58, "magnetic_order": "ferromagnetic", "kind_of_order_is_decided_in_this_method": false}, "notes_on_the_results": {"notes": ["The fit is too poor for any of the figures below to be given as a value. Such a misfit comes from couplings of more than two spins, from orbitals that are filled differently in different orders, or from longer couplings than could be fitted.", "They are fitted to E = −Σ J e·e over pairs of unit vectors, so a positive J favours parallel spins. There are 2 couplings, out to 7.9 Å, which take in those of longer bonds. Of the couplings, 1 is too small to tell from none, and taken as none. The fit misses the energies by 0.04 meV per spin, where those energies span 0.23 meV per spin. The spins are U 2.0 μB, by the orders' net moments. Spin–orbit coupling is left out, and the functional describes the f moments of U badly, so what follows may be far from the truth.", "The chief couplings in meV, each with the first atom's number of such neighbours: U–U +0.04 (6 at 7.09 Å).", "All of one atom's couplings add up to: U +0.26 meV.", "In the model this order is stable against every small turn, so no spiral, canting or other order lies lower.", "In a classical Monte Carlo (UppASD) it orders at 0.50 K, against 1.0 K in mean field. In one direction its order has next to no stiffness, since its layers or chains are hardly coupled or since couplings cancel, and a lone layer or chain of such spins never quite orders. So the Monte Carlo's figure is only an estimate: the temperature at which the order spreads across the finite sample that was simulated, or across one of its layers. Whether and where the real crystal orders would depend on its anisotropy and on quantum fluctuations, which are left out. The Curie–Weiss temperature is +1.0 K for these classical spins.", "Magnons, by UppASD's linear spin-wave theory without anisotropy: their band is 0.39 meV wide, and some spins twist almost freely, at least in one direction, so no stiffness is given for the long waves.", "The remaining notes are on the crystal's structure and ground state.", "The magnetic order is undecided, since the lowest states are too close to rank with confidence. The spins lie 7.1 Å or more apart and hardly couple, so they would be paramagnetic at all but the lowest temperatures.", "The gap depends on the order: in r²SCAN+U and on the same k-points, another state, with opposed spins and no net moment, has a gap that is 0.11 eV wider."]}, "run_times": {"this_property": ["r²SCAN+U single point, 2 runs (18 atoms, 32 k-points, spin-polarised): 68 to 89 s each on 4 vCPUs (Intel Xeon).", "r²SCAN+U single point, 7 runs (36 atoms, spin-polarised): from 26 s to 43 s (both of those: 8 k-points) on 16 vCPUs, summing to 3.8 min.", "UppASD, classical Heisenberg Monte Carlo temperature scan with the model's ground state and spin waves (2 spins and 6 couplings per cell, supercells of some thousands of spins): 43 s on 16 vCPUs (AMD EPYC).", "Together these used 83 vCPU-minutes."]}}